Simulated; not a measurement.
{"material": "HfO2 with Y on 3.12% of the cation sites and V on 3.12% of the cation sites, stress-free", "series": ["HfO2 with 1 Y on cation sites and 1 X on cation sites, in a cell of 32 formula units, stress-free: the element X changes", "Fluorite oxides with 1 Y on cation sites and 1 V on cation sites, in a cell of 32 formula units, stress-free: the host changes", "HfO2 with 1 X on cation sites and 1 V on cation sites, in a cell of 32 formula units, stress-free: the element X changes", "HfO2 with n Y on cation sites and n V on cation sites, in a cell of 32 formula units, stress-free: the number n changes"], "method": "Plane-wave PAW DFT in our DFT code, with static nuclei, in a neutral periodic cell of 32 formula units, Hf30YVO64. Structures were searched with the learned potential PET-MAD, which also proposed the steps, and relaxed on r²SCAN+rVV10's forces at the k-point (¼, ¼, ¼). Values in r²SCAN, PBEsol and LDA are each relaxed again in that functional, on its own lattice, and HSE06's are single points on the r²SCAN+rVV10 structures. Energies, gaps and charges are taken on four k-points that include Γ, after a search for lower electronic states, which also tries spin in the main method, and in the others if the gap is narrow. A gap is between the last filled and the first empty level there, a defect's included. The smooth cutoff is centred at 570 eV, or 510 eV in HSE06. The cell's edges are free and its angles held, but for the monoclinic phase's own. The polar phase's long axis is a, its polar and spacer layers alternate along b, and its polar axis is c. Space groups are those of the pure oxides. Each phase was tested for a plateau by relaxing its atoms further, towards 0.001 eV/Å, and then its cell if they moved, and any fall of over 0.5 meV per formula unit was kept. The cations are in one fixed quasi-random arrangement. Coordinations are Hoppe's effective ones, with their weighted bond lengths. The search for the tetragonal phase leans against forms in which Hf and Zr lose their eighth bond, and of two searches for a sevenfold phase, one that keeps it whole is preferred to one that half collapses. Two cells' levels are lined up by the mean electrostatic potential at their O atoms. There is no vibrational, surface or interface energy.", "known_errors": ["The checks against measurements give mean differences, for r²SCAN+rVV10 unless another method is named. Our marks were set beforehand. A value's is in brackets, and changes between compositions or stresses have to be within 50% of their size, with 80% going the right way.", "The polar phase's lattice constants, against measured ones of HfO2 with Ce, Y or Zr and of ZrO2: 0.6% off on 16 values (mark 1%). This met our marks.", "The HSE06 gap, against a film of Hf0.5Zr0.5O2: 6% too high on 1 value (mark 10%). This met our marks.", "The tetragonal phase's energy over the monoclinic's at 0 K, against the heats of that change in hot HfO2 and ZrO2: 28% too high on 2 values (mark 30%); the change is 98% off. This missed our marks.", "Whether the dopants with which one lab found a high remanent polarisation (Y, La, Sr, Ba, Nd, Sm and Er) favour polar over monoclinic HfO2, at 6.25%, more than those with a low one (Al, Ga, In, Mg, Co and Ni): 42 of 42 pairs go the right way. This met our marks. The order within either group wasn't tested.", "Which way HfO2's phases move with more Y, Sr, Ba, Mg or Ce, against experiment: 5 of 6 go the right way. This met our marks. The wrong one is Mg's.", "Other dopants weren't checked, nor the effects of vacancies or strain.", "VASP's r²SCAN+rVV10 differs by 6% on 23 energies (of 36 meV per formula unit on average).", "In undoped crystals, on 33 energies (of 47 meV per formula unit on average), the differences from the RPA are 6% for r²SCAN+rVV10, 33% for r²SCAN, 13% for PBEsol, 35% for LDA and 50% for HSE06.", "A doped cell's stress-free phases are searched twice, the second time harder. So a lower form may remain.", "Another quasi-random arrangement of the dopants changed 84 energies between phases by 24% on average, and 28 meV per formula unit at most."], "doubts": ["Some of these results are doubtful; see the notes after them."], "energy_over_the_polar_phase_meV_per_formula_unit": {"monoclinic (P2₁/c)": {"r²SCAN+rVV10": -37.3, "r²SCAN": -52.6, "PBEsol": -54.4, "LDA": -45.9, "HSE06": -56.7, "methods_agree_on_the_sign": "yes"}, "antipolar orthorhombic (Pbca)": {"r²SCAN+rVV10": -15.2, "r²SCAN": -8.4, "PBEsol": -13.1, "LDA": -18.0, "HSE06": -2.2, "methods_agree_on_the_sign": "yes"}, "tetragonal (P4₂/nmc)": {"r²SCAN+rVV10": 34.5, "r²SCAN": 33.6, "PBEsol": 31.7, "LDA": 30.7, "HSE06": 26.1, "methods_agree_on_the_sign": "yes"}, "non-polar orthorhombic (Pbcn)": {"r²SCAN+rVV10": 51.8, "r²SCAN": 10.7, "PBEsol": 49.3, "LDA": 105.2, "HSE06": -12.2, "methods_agree_on_the_sign": "no"}}, "lowest_of_these": {"r²SCAN+rVV10": "monoclinic", "r²SCAN": "monoclinic", "PBEsol": "monoclinic", "LDA": "monoclinic", "HSE06": "monoclinic"}, "r²SCAN+rVV10_over_the_polar_phase_in_two_other_quasi_random_arrangements_searched_once_meV_per_formula_unit": [{"monoclinic": -39.2, "antipolar": -14.4, "tetragonal": 29.5, "Pbcn": 40.4}, {"monoclinic": -39.6, "antipolar": -12.4, "tetragonal": 33.9, "Pbcn": 47.8}], "changes": {"from": "HfO2, stress-free", "the monoclinic (P2₁/c) phase's energy over the polar phase's, in meV per formula unit": {"r²SCAN+rVV10": 6.9, "r²SCAN": 9.1, "PBEsol": 6.4, "LDA": 3.7, "HSE06": 12.6, "methods_agree_on_the_sign": "yes"}, "the antipolar orthorhombic (Pbca) phase's energy over the polar phase's, in meV per formula unit": {"r²SCAN+rVV10": 4.6, "r²SCAN": 7.6, "PBEsol": 3.6, "LDA": 0.6, "HSE06": 11.2, "methods_agree_on_the_sign": "too close to tell"}, "the tetragonal (P4₂/nmc) phase's energy over the polar phase's, in meV per formula unit": {"r²SCAN+rVV10": -46.8, "r²SCAN": -49.1, "PBEsol": -43.6, "LDA": -37.6, "HSE06": -51.1, "methods_agree_on_the_sign": "yes"}, "the non-polar orthorhombic (Pbcn) phase's energy over the polar phase's, in meV per formula unit": {"r²SCAN+rVV10": -14.1, "r²SCAN": -9.7, "PBEsol": -13.3, "LDA": -17.8, "HSE06": -8.1, "methods_agree_on_the_sign": "yes"}, "the polar phase's gap, in eV": {"r²SCAN+rVV10": -3.1, "r²SCAN": -3.0, "PBEsol": -2.76, "LDA": -2.82, "HSE06": -3.1, "methods_agree_on_the_sign": "yes"}, "the polar phase's last filled and first empty levels, in eV": {"HSE06": [0.1, -3.01]}}, "phases": {"polar orthorhombic (Pca2₁)": {"search": "PET-MAD relaxed 51 starts, of which 51 kept this phase, and r²SCAN+rVV10 refined 2.", "r²SCAN+rVV10": {"a_b_c_A": [5.252, 5.019, 5.05], "volume_per_cation_site_A3": 33.28, "by_element": {"Y": {"coordination": 6.8, "bond_A": 2.253, "bader_charge_e": 2.25}, "Hf": {"coordination": 6.7, "bond_A": 2.127, "bader_charge_e": 2.73}, "V": {"coordination": 4.9, "bond_A": 1.856, "bader_charge_e": 2.36}, "O": {"coordination": 3.3, "bond_A": 2.115, "bader_charge_e": -1.35}}, "mean_anion_shifts_from_fluorite_A": {"tetragonal_along_a": 0.365, "polar_along_c": 0.268, "antipolar_along_c": 0.279}, "rms_shift_from_the_pure_phase_A": 0.1}, "r²SCAN": {"a_b_c_A": [5.274, 5.032, 5.065]}, "PBEsol": {"a_b_c_A": [5.247, 5.019, 5.048]}, "LDA": {"a_b_c_A": [5.193, 4.977, 5.002]}, "gap_eV": {"r²SCAN+rVV10": 1.88, "r²SCAN": 1.98, "PBEsol": 1.62, "LDA": 1.55, "HSE06": 3.04}}, "monoclinic (P2₁/c)": {"search": "PET-MAD relaxed 51 starts, of which 51 kept this phase, and r²SCAN+rVV10 refined 2.", "r²SCAN+rVV10": {"a_b_c_A": [5.26, 5.089, 5.182], "angles_deg": [90.0, 90.0, 99.2], "volume_per_cation_site_A3": 34.23, "by_element": {"Y": {"coordination": 6.8, "bond_A": 2.243, "bader_charge_e": 2.23}, "Hf": {"coordination": 6.7, "bond_A": 2.125, "bader_charge_e": 2.72}, "V": {"coordination": 4.4, "bond_A": 1.862, "bader_charge_e": 2.34}, "O": {"coordination": 3.4, "bond_A": 2.116, "bader_charge_e": -1.35}}}, "r²SCAN": {"a_b_c_A": [5.317, 5.118, 5.17], "angles_deg": [90.0, 90.0, 99.3]}, "PBEsol": {"a_b_c_A": [5.271, 5.095, 5.175], "angles_deg": [90.0, 90.0, 99.6]}, "LDA": {"a_b_c_A": [5.21, 5.046, 5.141], "angles_deg": [90.0, 90.0, 99.5]}, "gap_eV": {"r²SCAN+rVV10": 1.8, "r²SCAN": 1.9, "PBEsol": 1.54, "LDA": 1.56, "HSE06": 2.89}, "last_filled_and_first_empty_levels'_shifts_from_the_polar_phase_eV": {"HSE06": [0.01, -0.14]}}, "antipolar orthorhombic (Pbca)": {"search": "PET-MAD relaxed 51 starts, of which 51 kept this phase, and r²SCAN+rVV10 refined 2.", "r²SCAN+rVV10": {"a_b_c_A": [5.217, 4.989, 5.049], "volume_per_cation_site_A3": 32.86, "by_element": {"Y": {"coordination": 6.8, "bond_A": 2.259, "bader_charge_e": 2.25}, "Hf": {"coordination": 6.8, "bond_A": 2.132, "bader_charge_e": 2.73}, "V": {"coordination": 5.2, "bond_A": 1.915, "bader_charge_e": 2.34}, "O": {"coordination": 3.4, "bond_A": 2.122, "bader_charge_e": -1.35}}}, "r²SCAN": {"a_b_c_A": [5.228, 5.005, 5.066]}, "PBEsol": {"a_b_c_A": [5.216, 4.989, 5.048]}, "LDA": {"a_b_c_A": [5.173, 4.946, 5.001]}, "gap_eV": {"r²SCAN+rVV10": 1.97, "r²SCAN": 1.95, "PBEsol": 1.75, "LDA": 1.77, "HSE06": 3.1}, "last_filled_and_first_empty_levels'_shifts_from_the_polar_phase_eV": {"HSE06": [-0.16, -0.11]}}, "tetragonal (P4₂/nmc)": {"search": "PET-MAD relaxed 51 starts, of which 51 kept this phase, and r²SCAN+rVV10 refined 6.", "r²SCAN+rVV10": {"a_b_c_A": [5.199, 5.067, 5.059], "volume_per_cation_site_A3": 33.32, "by_element": {"Y": {"coordination": 7.7, "bond_A": 2.311, "bader_charge_e": 2.26}, "Hf": {"coordination": 6.5, "bond_A": 2.129, "bader_charge_e": 2.74}, "V": {"coordination": 4.0, "bond_A": 1.733, "bader_charge_e": 2.32}, "O": {"coordination": 3.2, "bond_A": 2.108, "bader_charge_e": -1.35}}, "rms_shift_from_the_pure_phase_A": 0.26, "share_of_Hf_and_Zr_with_eight_bonds_of_those_that_vacancies_allow": 0.57}, "r²SCAN": {"a_b_c_A": [5.222, 5.082, 5.07]}, "PBEsol": {"a_b_c_A": [5.193, 5.068, 5.058]}, "LDA": {"a_b_c_A": [5.132, 5.023, 5.017]}, "gap_eV": {"r²SCAN+rVV10": 2.7, "r²SCAN": 2.68, "PBEsol": 2.37, "LDA": 2.35, "HSE06": 3.88}, "last_filled_and_first_empty_levels'_shifts_from_the_polar_phase_eV": {"HSE06": [-0.13, 0.71]}}, "non-polar orthorhombic (Pbcn)": {"search": "PET-MAD relaxed 51 starts, of which 51 kept this phase, and r²SCAN+rVV10 refined 2.", "r²SCAN+rVV10": {"a_b_c_A": [5.705, 4.906, 5.193], "volume_per_cation_site_A3": 36.34, "by_element": {"Y": {"coordination": 5.8, "bond_A": 2.222, "bader_charge_e": 2.26}, "Hf": {"coordination": 5.8, "bond_A": 2.078, "bader_charge_e": 2.74}, "V": {"coordination": 4.9, "bond_A": 1.847, "bader_charge_e": 2.39}, "O": {"coordination": 2.8, "bond_A": 2.067, "bader_charge_e": -1.36}}}, "r²SCAN": {"a_b_c_A": [5.738, 4.906, 5.213]}, "PBEsol": {"a_b_c_A": [5.71, 4.907, 5.19]}, "LDA": {"a_b_c_A": [5.632, 4.886, 5.135]}, "gap_eV": {"r²SCAN+rVV10": 2.52, "r²SCAN": 2.52, "PBEsol": 2.28, "LDA": 2.29, "HSE06": 3.66}, "last_filled_and_first_empty_levels'_shifts_from_the_polar_phase_eV": {"HSE06": [-0.39, 0.23]}}}, "r²SCAN+rVV10_structure_of_the_polar_phase": {"cell_A": [[10.504, 0.0, 0.0], [0.0, 10.038, 0.0], [0.0, 0.0, 10.099]], "fractional_positions": {"Y": "0.0144 0.0077 0.0001", "Hf": "0.0170 0.0090 0.5008; 0.9823 0.2417 0.2518; 0.9853 0.2412 0.7508; 0.0195 0.5088 0.0036; 0.0110 0.5110 0.5021; 0.9846 0.7439 0.2543; 0.9837 0.7409 0.7511; 0.2340 0.0120 0.2499; 0.2351 0.0043 0.7498; 0.2637 0.2404 0.9918; 0.2668 0.2380 0.5018; 0.2333 0.5091 0.7497; 0.2725 0.7405 0.0002; 0.2632 0.7390 0.4941; 0.5152 0.0101 0.9997; 0.5154 0.0053 0.4989; 0.4902 0.2438 0.2540; 0.4842 0.2417 0.7499; 0.5189 0.5111 0.9963; 0.5163 0.5059 0.4989; 0.4859 0.7437 0.2454; 0.4829 0.7411 0.7449; 0.7353 0.0111 0.2472; 0.7337 0.0094 0.7507; 0.7667 0.2435 0.0001; 0.7673 0.2413 0.5022; 0.7345 0.5107 0.2502; 0.7344 0.5095 0.7494; 0.7692 0.7417 0.9973; 0.7634 0.7439 0.5009", "V": "0.2201 0.4986 0.2621", "O": "0.1384 0.1571 0.1305; 0.1166 0.1475 0.3772; 0.1342 0.1428 0.6240; 0.1255 0.1528 0.8696; 0.0666 0.4175 0.1932; 0.1839 0.4131 0.4197; 0.0679 0.4088 0.6757; 0.1848 0.4124 0.9303; 0.1535 0.6308 0.1375; 0.1097 0.6437 0.3797; 0.1338 0.6442 0.6265; 0.1172 0.6452 0.8803; 0.0738 0.9067 0.1906; 0.1849 0.9123 0.4318; 0.0657 0.9101 0.6807; 0.1918 0.9063 0.9238; 0.3843 0.1244 0.1255; 0.3672 0.1057 0.3751; 0.3844 0.1066 0.6235; 0.3681 0.1053 0.8738; 0.3089 0.3767 0.1909; 0.4320 0.3389 0.4314; 0.3158 0.3406 0.6787; 0.4316 0.3424 0.9300; 0.4034 0.6244 0.1093; 0.3487 0.6014 0.3545; 0.3816 0.6038 0.6142; 0.3683 0.6060 0.8664; 0.3229 0.8514 0.1732; 0.4319 0.8355 0.4279; 0.3180 0.8387 0.6735; 0.4371 0.8425 0.9223; 0.6337 0.1484 0.1254; 0.6161 0.1447 0.3749; 0.6338 0.1446 0.6246; 0.6138 0.1453 0.8752; 0.5641 0.4116 0.1786; 0.6824 0.4074 0.4280; 0.5664 0.4103 0.6784; 0.6848 0.4101 0.9273; 0.6433 0.6442 0.1253; 0.6098 0.6423 0.3743; 0.6326 0.6437 0.6231; 0.6188 0.6475 0.8725; 0.5681 0.9132 0.1781; 0.6819 0.9099 0.4269; 0.5672 0.9098 0.6766; 0.6845 0.9137 0.9317; 0.8780 0.1132 0.1306; 0.8668 0.1063 0.3769; 0.8848 0.1057 0.6251; 0.8608 0.1143 0.8704; 0.8195 0.3475 0.1780; 0.9337 0.3413 0.4310; 0.8182 0.3419 0.6792; 0.9393 0.3393 0.9345; 0.8920 0.6111 0.1256; 0.8611 0.6075 0.3763; 0.8822 0.6064 0.6249; 0.8683 0.5974 0.8752; 0.8206 0.8450 0.1771; 0.9320 0.8404 0.4321; 0.8151 0.8401 0.6792; 0.9298 0.8307 0.9226"}}, "notes_on_the_results": {"doubts": ["The cell that is listed as tetragonal is so only on average. It has distorted with the cell's own period, and only 57% of the Hf and Zr that could have eight bonds keep them. An undistorted tetragonal phase would lie higher."]}, "run_times": ["one phase's search with PET-MAD, and its r²SCAN+rVV10 relaxations in our DFT code, 20 runs (96 atoms): 151 to 586 s each on 8 vCPUs (AMD EPYC, AMD EPYC 9755, Intel Xeon).", "tighter r²SCAN+rVV10 relaxations of the phases in our DFT code, 15 runs (96 atoms): 66 to 110 s each on 8 vCPUs (AMD EPYC 9755, Intel Xeon 6975P-C).", "r²SCAN+rVV10 single points in our DFT code, with a search for lower electronic states and Bader charges (96 atoms): 2,792 s on 8 vCPUs (AMD EPYC 9755).", "the phases, bands and saddle relaxed again in r²SCAN, in our DFT code, with steps from PET-MAD (96 atoms): 2,398 s on 8 vCPUs (AMD EPYC 9755).", "tighter r²SCAN relaxations of the phases in our DFT code (96 atoms): 383 s on 8 vCPUs (AMD EPYC 9755).", "r²SCAN single points in our DFT code, with a search for lower electronic states (96 atoms): 831 s on 8 vCPUs (AMD EPYC 9755).", "the phases, bands and saddle relaxed again in PBEsol, in our DFT code, with steps from PET-MAD (96 atoms): 2,248 s on 8 vCPUs (AMD EPYC 9755).", "tighter PBEsol relaxations of the phases in our DFT code (96 atoms): 364 s on 8 vCPUs (AMD EPYC 9755).", "PBEsol single points in our DFT code, with a search for lower electronic states (96 atoms): 242 s on 8 vCPUs (AMD EPYC 9755).", "the phases, bands and saddle relaxed again in LDA, in our DFT code, with steps from PET-MAD (96 atoms): 2,329 s on 8 vCPUs (AMD EPYC 9755).", "tighter LDA relaxations of the phases in our DFT code (96 atoms): 296 s on 8 vCPUs (AMD EPYC 9755).", "LDA single points in our DFT code, with a search for lower electronic states (96 atoms): 267 s on 8 vCPUs (AMD EPYC 9755).", "HSE06 single points in our DFT code, with a search for lower electronic states, 2 runs (96 atoms): 83 to 88 s each on one H100.", "r²SCAN+rVV10 single points in our DFT code, with a search for lower electronic states, 3 runs (96 atoms): 212 to 393 s each on 8 vCPUs (AMD EPYC 9755)."]}